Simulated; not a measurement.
{"conductor": "Cu (fcc)", "boundary": "Σ9 (221)[1-10] symmetric tilt boundary", "disorientation_deg": 38.9, "guest": "B", "series": ["The resistance that guests add to the Σ9 (221)[1-10] symmetric tilt boundary of Cu (fcc)", "The resistance that B adds to conductors' grain boundaries"], "method": "Landauer transmission at zero bias between two semi-infinite perfect crystals, from plane-wave PAW DFT in our DFT code, in r²SCAN, PBEsol and LAK (the meta-GGA of Lebeda, Aschebrock and Kümmel), all on one structure. The junction's potential comes from a slab of 81 atoms, with about 15 Å or more of each crystal, k-points that span 38 Å or more, a Gaussian smearing of 0.1 eV and no search for lower electronic states. Each crystal's potential comes from a bulk run of its own. The plane waves fade out smoothly around 450 eV in r²SCAN, 360 eV in PBEsol and 570 eV in LAK. The conductance per area, G, is averaged over the electrons' energies at 300 K, with the atoms at rest, and is summed over 1,865 inequivalent k-points in r²SCAN, which the program refined. With G₁ and G₂ the perfect crystals' ballistic conductances, the specific resistance is 1/G − (1/G₁ + 1/G₂)/2, a formula that takes the arriving electrons' directions to be randomised. 1 fΩ m² is 10⁻¹⁵ Ω m². Those sizes and methods are of the cell with 5.21 guests per nm². The clean boundary has the same cutoffs, in its own repeat.", "structure_found_by": "The clean boundary is flat, ordered and at 0 K. 1,177 trials on interatomic potentials, ranked by the learned potential PET-MAD, proposed its forms. r²SCAN relaxed the best in a periodic bicrystal, whose boundaries are about 12 Å apart, and this is the lowest that ended soundly, or the simplest that ties with it. It was then set between two perfect crystals at r²SCAN's lattice, which were held at the offset of that bicrystal's grains, and r²SCAN relaxed the 18 Å between them again, in a slab with about 7 Å or more of each. At 1.3 guests per nm², a learned potential proposed the guest's sites, r²SCAN relaxed 7 of them, and the lowest sound one was taken. Each denser cell starts from that site in a smaller repeat, with no new search, so it needn't be the lowest form at its coverage, and whether it would form wasn't calculated. Every cell was relaxed as a bicrystal with guests at one of its two boundaries, whose grains could part and slide, and then between perfect crystals as the clean one was. The guests are an ordered array, and not a random one. The dilute guest had no moment over 0.1 μB, so no cell has spin.", "tests": "On 15 ordered grain boundaries in 11 conductors, 25 Å of each crystal in the slab changed the resistance by at most 0.5%. Relaxing a region about 10 Å thicker around each of those boundaries changed its resistance by at most 2%. As a second code, SIESTA with TBtrans repeated 200 of our smaller ordered boundaries in PBEsol, on the same structures and by the same formula. Of those, 95 had a guest, and 183 were drawn at random. It gave no result on 2 more. Our DFT code's whole resistance differed from SIESTA's by a median 1.3%, and by at most 20%. In seven null tests, in which the guest was the host's own atom in a shaken supercell, the resistance came within 1.5% of the clean boundary's, and our margin for a real change is twice that. Without the refined run, what the guests add in the main method moved by a median 0.2% of the clean boundary's resistance, and by at most 3%, in 51 cells of 19 cases. A null test at copper's coherent twin was then 3.6% off, so without that run the margin is 7% at a boundary that reflects under a tenth.", "lab_check": "We found no usable measurement of what a known amount of an impurity adds to a boundary's resistance. On elemental metals' clean boundaries this method missed its lab check, as in earlier studies, since real polycrystals resisted up to several times as much.", "the_dilute_site": {"about": "In r²SCAN, PBEsol and RPBE, on r²SCAN's structures, scaled to each method's lattice, at a fixed length and at 0 K. A negative energy favours the boundary over the guest's lowest site in the bulk. In 20 tests, twice the area moved such an energy by about 0.04 eV on average (3 to 6% of the mean size), and by 0.2 eV at most. The lab check above isn't of these energies.", "sort": "an added atom", "distance_from_the_boundary's_plane_A": 0.47, "segregation_energy_eV": {"r²SCAN": -1.36, "PBEsol": -1.43, "RPBE": -1.06}}, "by_coverage": [{"guests_per_nm2": 1.3, "guests'_spacing_along_their_rows_and_between_those_A": [9.1, 8.4], "doubts": ["Some of these results are doubtful; see the notes after them."], "results": {"r²SCAN": {"specific_resistance_fOhm_m2": 0.261, "conductance_per_fOhm_m2": 0.878, "perfect_crystal's_ballistic_conductance_per_fOhm_m2": 1.14, "percent_of_channels_reflected": 23.0, "program's_estimate_of_the_k_sum's_error_in_the_conductance_percent": 0.6}, "PBEsol": {"specific_resistance_fOhm_m2": 0.256, "conductance_per_fOhm_m2": 0.8822, "perfect_crystal's_ballistic_conductance_per_fOhm_m2": 1.14, "percent_of_channels_reflected": 22.6, "program's_estimate_of_the_k_sum's_error_in_the_conductance_percent": 0.6}, "LAK": {"specific_resistance_fOhm_m2": 0.272, "conductance_per_fOhm_m2": 0.8686, "perfect_crystal's_ballistic_conductance_per_fOhm_m2": 1.14, "percent_of_channels_reflected": 23.6, "program's_estimate_of_the_k_sum's_error_in_the_conductance_percent": 0.6}}, "clean_boundary's_specific_resistance_fOhm_m2": {"r²SCAN": 0.25, "PBEsol": 0.247, "LAK": 0.255}, "added_resistance_fOhm_m2": {"r²SCAN": 0.012, "PBEsol": 0.01, "LAK": 0.017}, "added_as_percent_of_the_clean": {"r²SCAN": 5, "PBEsol": 4, "LAK": 7}, "agreement": "All 3 methods with a value have it raise the resistance, by 4% to 7%.", "in_r²SCAN": {"guest's_neighbours_within_1.25_times_its_shortest_bonds_A": {"Cu": [2.02, 2.09, 2.09, 2.14, 2.18, 2.18, 2.21, 2.21]}, "widening_over_the_clean_boundary_A": 0.06, "grains'_slide_from_the_start_A": 0.01, "largest_change_in_a_distance_under_3.5_A_from_the_start_A": 0.03, "guest's_Bader_charge_e": -0.34}, "notes_on_the_results": {"doubts": ["In r²SCAN and PBEsol and LAK this cell or the clean one lacks the second, refined self-consistent run, so their difference is less sure."]}}, {"guests_per_nm2": 2.61, "guests'_spacing_along_their_rows_and_between_those_A": [5.1, 7.6], "doubts": ["Some of these results are doubtful; see the notes after them."], "results": {"r²SCAN": {"specific_resistance_fOhm_m2": 0.26, "conductance_per_fOhm_m2": 0.8792, "perfect_crystal's_ballistic_conductance_per_fOhm_m2": 1.14, "percent_of_channels_reflected": 22.8, "program's_estimate_of_the_k_sum's_error_in_the_conductance_percent": 0.6}, "PBEsol": {"specific_resistance_fOhm_m2": 0.254, "conductance_per_fOhm_m2": 0.8842, "perfect_crystal's_ballistic_conductance_per_fOhm_m2": 1.14, "percent_of_channels_reflected": 22.4, "program's_estimate_of_the_k_sum's_error_in_the_conductance_percent": 0.6}, "LAK": {"specific_resistance_fOhm_m2": 0.273, "conductance_per_fOhm_m2": 0.8682, "perfect_crystal's_ballistic_conductance_per_fOhm_m2": 1.14, "percent_of_channels_reflected": 23.7, "program's_estimate_of_the_k_sum's_error_in_the_conductance_percent": 0.6}}, "clean_boundary's_specific_resistance_fOhm_m2": {"r²SCAN": 0.25, "PBEsol": 0.247, "LAK": 0.255}, "added_resistance_fOhm_m2": {"r²SCAN": 0.01, "PBEsol": 0.007, "LAK": 0.018}, "added_as_percent_of_the_clean": {"r²SCAN": 4, "PBEsol": 3, "LAK": 7}, "agreement": "The change is within our margin of 3% in some of the methods.", "in_r²SCAN": {"guest's_neighbours_within_1.25_times_its_shortest_bonds_A": {"Cu": [2.03, 2.1, 2.1, 2.14, 2.17, 2.17, 2.22, 2.22]}, "widening_over_the_clean_boundary_A": 0.13, "grains'_slide_from_the_start_A": 0.02, "largest_change_in_a_distance_under_3.5_A_from_the_start_A": 0.21, "guest's_Bader_charge_e": -0.34}, "notes_on_the_results": {"doubts": ["In r²SCAN and PBEsol and LAK this cell or the clean one lacks the second, refined self-consistent run, so their difference is less sure."]}}, {"guests_per_nm2": 5.21, "guests'_spacing_along_their_rows_and_between_those_A": [2.5, 7.6], "doubts": ["Some of these results are doubtful; see the notes after them."], "results": {"r²SCAN": {"specific_resistance_fOhm_m2": 0.312, "conductance_per_fOhm_m2": 0.8404, "perfect_crystal's_ballistic_conductance_per_fOhm_m2": 1.14, "percent_of_channels_reflected": 26.2, "program's_estimate_of_the_k_sum's_error_in_the_conductance_percent": 0.4}, "PBEsol": {"specific_resistance_fOhm_m2": 0.308, "conductance_per_fOhm_m2": 0.8441, "perfect_crystal's_ballistic_conductance_per_fOhm_m2": 1.14, "percent_of_channels_reflected": 26.0, "program's_estimate_of_the_k_sum's_error_in_the_conductance_percent": 0.3}, "LAK": {"specific_resistance_fOhm_m2": 0.328, "conductance_per_fOhm_m2": 0.8285, "perfect_crystal's_ballistic_conductance_per_fOhm_m2": 1.14, "percent_of_channels_reflected": 27.1, "program's_estimate_of_the_k_sum's_error_in_the_conductance_percent": 0.4}}, "clean_boundary's_specific_resistance_fOhm_m2": {"r²SCAN": 0.25, "PBEsol": 0.247, "LAK": 0.255}, "added_resistance_fOhm_m2": {"r²SCAN": 0.063, "PBEsol": 0.061, "LAK": 0.073}, "added_as_percent_of_the_clean": {"r²SCAN": 25, "PBEsol": 25, "LAK": 29}, "agreement": "All 3 methods with a value have it raise the resistance, by 25% to 29%.", "in_r²SCAN": {"guest's_neighbours_within_1.25_times_its_shortest_bonds_A": {"Cu": [2.08, 2.13, 2.13, 2.15, 2.2, 2.2, 2.2, 2.2], "B": [2.53, 2.53]}, "widening_over_the_clean_boundary_A": 0.24, "grains'_slide_from_the_start_A": 0.03, "largest_change_in_a_distance_under_3.5_A_from_the_start_A": 0.22, "guest's_Bader_charge_e": -0.29}, "notes_on_the_results": {"doubts": ["In r²SCAN and PBEsol and LAK this cell or the clean one lacks the second, refined self-consistent run, so their difference is less sure."]}}], "the_boundary": {"about": "In r²SCAN, for the clean boundary in the periodic bicrystal. A bond joins atoms within 3.05 Å. An atom is disturbed if its neighbours lie, as a root mean square, over a tenth of the shortest bond from their places in either grain.", "lattice_constants_A": [3.576, 3.576, 3.576], "energy_J_m2": 0.876, "excess_volume_A3_per_A2": 0.25, "repeat's_area_A2": 19.2, "the_boundary's_plane_is": "a glide plane", "disturbed_atoms_per_nm2": 41.7, "net_bonds_missing_per_nm2": 31.3, "shortest_distances_A": {"bicrystal": {"Cu–Cu": 2.36}, "bulk": {"Cu–Cu": 2.53}}}, "structure_at_5.21_guests_per_nm2": {"guest's_place_among_the_atoms_between_counted_from_0": 15, "repeat_in_the_plane_A": [[2.5284, 0.0, 0.0], [0.0, 7.5851, 0.0]], "lower_crystal": {"fills_the_heights_below_A": 3.103, "vectors_A": [[-2.5284, 0.0, 0.0], [0.0, -7.5851, 0.0], [1.2642, 2.107, 0.5959]], "atoms_A": [["Cu", 0.009, 6.749, 6.381]]}, "atoms_between_A": [["Cu", 1.273, 3.798, 3.405], ["Cu", 0.009, 5.912, 3.993], ["Cu", 1.273, 0.432, 4.596], ["Cu", 0.008, 2.525, 5.196], ["Cu", 1.272, 4.649, 5.772], ["Cu", 0.008, 6.768, 6.379], ["Cu", 1.272, 1.252, 7.016], ["Cu", 0.008, 3.378, 7.55], ["Cu", 1.272, 5.527, 8.133], ["Cu", 0.008, 7.574, 8.857], ["Cu", 1.272, 2.111, 9.368], ["Cu", 0.008, 4.261, 9.845], ["Cu", 1.272, 6.31, 10.713], ["Cu", 0.008, 0.963, 11.251], ["Cu", 1.272, 3.089, 11.679], ["B", 0.008, 4.889, 11.824], ["Cu", 0.008, 6.758, 12.884], ["Cu", 1.272, 4.665, 13.52], ["Cu", 0.008, 2.423, 13.845], ["Cu", 1.273, 0.426, 14.608], ["Cu", 0.009, 5.916, 15.28], ["Cu", 1.274, 3.736, 15.774], ["Cu", 0.01, 1.67, 16.367], ["Cu", 1.274, 7.167, 17.034], ["Cu", 0.01, 5.026, 17.59], ["Cu", 1.275, 2.923, 18.175], ["Cu", 0.011, 0.838, 18.794], ["Cu", 1.275, 6.301, 19.385], ["Cu", 0.011, 4.194, 19.971], ["Cu", 1.275, 2.095, 20.578], ["Cu", 0.011, 7.571, 21.169]], "upper_crystal": {"fills_the_heights_above_A": 21.469, "vectors_A": [[2.5284, 0.0, 0.0], [0.0, 7.5851, 0.0], [-1.2642, -2.107, 0.5959]], "atoms_A": [["Cu", 0.011, 0.829, 18.787]]}}, "run_times": ["r²SCAN relaxation between two leads, in our DFT code (54 atoms): 12 s on one H200.", "r²SCAN relaxation of a bicrystal and its third vector, in our DFT code, 2 runs (81 to 161 atoms): 173 to 176 s each on 32 vCPUs (Intel Xeon).", "r²SCAN relaxation of a bicrystal and its third vector, in our DFT code, 2 runs (80 to 160 atoms): 10 s each on one H200.", "r²SCAN relaxation between two leads, in our DFT code, 3 runs (55 to 217 atoms): 124 to 402 s each on 32 vCPUs (AMD EPYC, Intel Xeon).", "r²SCAN transmission in our DFT code (321 atoms): 365 s on one H100.", "PBEsol transmission in our DFT code (321 atoms): 318 s on one H100.", "LAK transmission in our DFT code (321 atoms): 478 s on one H100.", "r²SCAN transmission in our DFT code, 3 runs (80 to 161 atoms): 237 to 1,592 s each on 32 vCPUs (AMD EPYC).", "PBEsol transmission in our DFT code, 3 runs (80 to 161 atoms): 201 to 4,027 s each on 32 vCPUs (AMD EPYC, Intel Xeon).", "LAK transmission in our DFT code, 3 runs (80 to 161 atoms): 809 to 2,322 s each on 32 vCPUs (AMD EPYC, Intel Xeon).", "r²SCAN relaxation of a bicrystal and its third vector, in our DFT code, 2 runs (40 to 41 atoms): 14 to 70 s each on 16 vCPUs (AMD EPYC)."]}